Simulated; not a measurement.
{"formula": "Sc3Se4", "space_group": "Cmmm", "property": "relaxed structure and formation energy", "method": {"name": "r²SCAN", "program": "dft", "known_error": "On compounds other than oxides and halides in our tests, it missed measured formation enthalpies by 0.06 eV per atom and volumes by 1.6% on average. Its competing phases and elements may have used any of our builds. Put on one zero, their energies agreed within 0.13 meV per atom in nine of ten, but about one magnetic run in fifty ended in another state."}, "notes": ["A learned potential took the relaxation's first steps, and DFT finished it. No distortion of lower symmetry was looked for, except any that an order of spins or orbitals brings, so the crystal may be unstable against one.", "The hull is built from a list of measured and predicted phases of these elements, in the same method. Most of those were relaxed by a learned potential and then loosely by DFT, which in a few left the potential's cell as it was.", "In our tests the cohesive energies of 22 transition metals missed by 0.4 eV per atom on average, and a compound carries its elements' errors in proportion.", "The states at the Fermi level are averaged over about 0.1 eV.", "A label such as Sc1 counts that element's sites, in the structure's order.", "The formation energy is relative to hcp Sc (ferromagnetic in r²SCAN, unlike the real metal; the moments lower that metal by about 40 meV per Sc atom) and trigonal Se."], "structure": {"cell": {"a": 7.744, "b": 10.703, "c": 3.845}, "sites": [["Sc", "2a", 0, 0, 0], ["Sc", "4f", 0.25, 0.25, 0.5], ["Se", "4h", 0.2457, 0, 0.5], ["Se", "4i", 0, 0.255, 0]], "relaxed_in": "r²SCAN", "before_relaxation": {"source": "a calculated one, made by putting other elements into a structure from the Materials Project or the Crystallography Open Database and relaxing it with the learned potential PET-OMat", "space_group": "Cmmm", "cell": {"a": 7.783, "b": 10.748, "c": 3.851}, "sites": [["Sc", "2a", 0, 0, 0], ["Sc", "4f", 0.25, 0.25, 0.5], ["Se", "4h", 0.2461, 0, 0.5], ["Se", "4i", 0, 0.2551, 0]]}}, "values": {"formation_energy_eV_per_atom": -1.963, "energy_above_hull_meV_per_atom": 0, "cohesive_energy_eV_per_atom": 5.13, "band_gap_eV": 0.0, "states_at_fermi_level_per_eV_per_atom": 0.29, "unenhanced_sommerfeld_coefficient_mJ_per_K2_per_mol_of_atoms": 0.69, "density_g_per_cm3": 4.7, "volume_Å3_per_atom": 22.76, "magnetic_order": "none", "dimensions_of_bonding": 3, "is_polar": false, "nearest_neighbours_Å": {"Sc–Se": 2.68}, "neighbours": {"Sc1": "6 Se (4 at 2.70 and 2 at 2.73 Å) [ScSe₆ octahedron]", "Sc2": "6 Se (2 at 2.68 and 4 at 2.73 Å) [ScSe₆ octahedron]", "Se1": "4 Sc (2 at 2.68 and 2 at 2.70 Å)", "Se2": "5 Sc at 2.73 Å"}, "shortest_distances_of_other_pairs_Å": {"Sc–Sc": 3.82}, "lowest_mixture_of_other_formulas": [{"formula": "Sc5Se6", "space_group": "C2/m", "share_of_atoms": 0.524, "formation_energy_eV_per_atom": -1.941, "structure_is_from": "Alexandria"}, {"formula": "Sc2Se3", "space_group": "Fddd", "share_of_atoms": 0.476, "formation_energy_eV_per_atom": -1.97, "structure_is_from": "the Materials Project"}], "energy_above_that_mixture_meV_per_atom": -9}, "notes_on_the_results": {"notes": ["Through its 6 Se, Sc1 shares edges with 10 Sc. Through its 6 Se, Sc2 shares edges with 8 Sc, and corners with 6 Sc (Sc–Se–Sc 178 to 179°).", "Another structure of this formula, one built by analogy with a form of Sc₃Se₂S₂, in space group C2/m, lies 2 meV per atom below the crystal, which counts as a tie, and has nearly the same volume.", "The relaxed crystal is itself among the listed phases, one from Alexandria.", "No lower state came from starting with parallel spins."]}, "run_times": {"relaxation_and_ground_state": ["r²SCAN single point, 5 runs (7 atoms): from 8 s (54 k-points, spin-polarised) to 16 s (600 k-points) on 4 vCPUs (AMD EPYC), summing to 54 s.", "r²SCAN relaxation (7 atoms, 240 k-points, 4 steps): 6 s on 16 vCPUs (AMD EPYC).", "r²SCAN single point with band energies (7 atoms, 250 k-points, bands at 246 k-points): 9 s on 16 vCPUs (AMD EPYC).", "Together these used 7.6 vCPU-minutes."]}}